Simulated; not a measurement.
{"formula": "Sr2Ag3AuSb4", "space_group": "P-4m2", "property": "Mössbauer parameters", "of": {"nucleus": "121Sb"}, "method": {"name": "r²SCAN+rVV10", "program": "dft", "known_error": "In our tests its isomer shifts missed 16 measured ones by 0.5 mm/s on average, and its quadrupole couplings missed 83 measured ones of various elements, three of them Sb's, by 10% in the median."}, "notes": ["The parameters are for atoms at rest. Velocities are for the γ ray of 37.13 keV. The coupling is eQVzz, for the ground level's tabulated quadrupole moment Q of −543 mb (Stone, IAEA, INDC(NDS)-0833, 2021). A site's number counts its element's sites in the structure's order.", "The isomer shift is against InSb, from the density at the nucleus by a straight line that is fitted to the measured shifts of 16 sites. In our tests that line put InSb itself at +0.47 mm/s, and not at zero. How well it ranks similar crystals hasn't been tested.", "Spin–orbit coupling is left out, which can move the gradients at and beside Au and Sb. In our tests it moved some heavy elements' by next to nothing, and Bi's in Bi₂Se₃ by over half."], "values": {"sites": {"Sb1": {"isomer_shift_mm_per_s": -2.07, "quadrupole_coupling_mm_per_s": 10.46, "Vzz_1e21_V_per_m2": -23.9, "asymmetry": 0, "Vzz_axis": "along c"}, "Sb2": {"isomer_shift_mm_per_s": -2.1, "quadrupole_coupling_mm_per_s": 10.83, "Vzz_1e21_V_per_m2": -24.7, "asymmetry": 0, "Vzz_axis": "along c"}, "Sb3": {"isomer_shift_mm_per_s": 1.33, "quadrupole_coupling_mm_per_s": 3.18, "Vzz_1e21_V_per_m2": -7.26, "asymmetry": 0.8, "Vzz_axis": "at right angles to c"}}, "mean_isomer_shift_mm_per_s": -0.37}, "structure": {"cell": {"a": 4.668, "c": 11.749}, "sites": [["Sr", "2g", 0, 0.5, 0.2344], ["Ag", "1a", 0, 0, 0], ["Ag", "2g", 0, 0.5, 0.6394], ["Au", "1b", 0.5, 0.5, 0], ["Sb", "1c", 0.5, 0.5, 0.5], ["Sb", "1d", 0, 0, 0.5], ["Sb", "2g", 0, 0.5, 0.8662]], "relaxed_in": "r²SCAN+rVV10", "starting_structure": "a calculated one from the Alexandria database"}, "ground_state": {"method": "r²SCAN+rVV10", "program": "dft", "energy_above_hull_meV_per_atom": 68, "magnetic_order": "none"}, "notes_on_the_results": {"notes": ["By Löwdin's projections, Sb1's valence shell holds 1.76 s and 3.59 p electrons, of which the p orbital along the axis of Vzz holds 1.40 electrons, and the two across it 1.09 each on average; Sb2's valence shell holds 1.76 s and 3.58 p electrons, of which the p orbital along the axis of Vzz holds 1.40 electrons, and the two across it 1.09 each on average; Sb3's valence shell holds 1.58 s and 3.99 p electrons, of which the p orbital along the axis of Vzz holds 1.37 electrons, and the two across it 1.31 each on average. These counts move charge from anions to cations, so they compare only between sites with like neighbours, and to about 0.03 electron. In our tests such counts followed large changes of a gradient, but not always those of about 10%. In a few test crystals an s electron was worth about −19 mm/s of shift, and a p electron +1."]}, "run_times": {"this_property": ["r²SCAN+rVV10 single point with electric field gradients, 2 runs (10 atoms): 24 s (726 k-points) and 26 s (1,568 k-points) on 16 vCPUs (AMD EPYC).", "r²SCAN+rVV10 single point (10 atoms, 384 k-points): 64 s on 4 vCPUs (AMD EPYC).", "Together these used 18 vCPU-minutes."]}}